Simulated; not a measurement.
{"formula": "Dy3AgGeS7", "space_group": "P6_3", "property": "point defect", "of": {"defect": "Al on Ge's site"}, "method": {"name": "r²SCAN supercell at one k-point, searched from several starting structures in PBEsol, corrected for its size, and set against HSE06's band edges", "program": "VASP 6.6.1, with our DFT code for the band edges and the permittivity, and pydefect 0.10.1 for the correction", "known_error": "Twenty-four acceptors' levels were 0.26 eV from measured ones on average, and mostly too deep; formation energies were 0.5 eV off for Schottky and Frenkel pairs, nearly all in halides, and a like calculation of neutral oxygen vacancies was 0.8 eV off."}, "notes": ["Charges from +3 to −1 were calculated, in a supercell of 48 atoms whose images lie 10.0 Å apart. There, at one mean-value k-point, away from Γ, VASP relaxed 15 defect structures with PBEsol, and then, with r²SCAN, the best at each charge that the defect held. A relaxation stops, often at its first step in the second functional, once it is predicted to gain under 4 meV more in the first or 8 meV in the second, and that gain is counted. One that runs out of steps may have up to 50 meV left. The size correction (after Kumagai and Oba) uses a static permittivity of 15.8 to 16.3 by axis.", "Aligned by the mean electrostatic potential, HSE06's valence-band top lies 0.40 eV below r²SCAN's, and its conduction-band bottom 0.20 eV above r²SCAN's, whose gap is 2.33 eV with the supercell's settings. The 4f electrons of Dy are held in the core, so any band edge, level or trapping that they would bring is left out. Unless it is said below, a deep level stays put while those edges move, so its depth changes by that edge's shift.", "The remaining notes are on the crystal's structure and ground state.", "Dy is calculated as trivalent, with its 4f electrons held in the core, so their moment and levels are left out. Its PAW file is pslibrary's, regenerated with an added f projector that was set by agreement with VASP.", "r²SCAN puts Cu's and Ag's filled d levels too high, so such a compound's gap is typically 0.6 to 1.1 eV too narrow, and can close."], "caution": "Some of these results are doubtful; see the notes after them.", "values": {"host_band_gap_eV": 2.92, "stable_charges": [0, -1], "transition_levels": [{"charges": "0/-1", "above_valence_band_eV": 0.04, "below_conduction_band_eV": 2.88, "kind": "shallow acceptor"}], "formation_energy_with_fermi_level_at_valence_band_top_eV": {"+1": 1.82, "0": 1.55, "-1": 1.59}, "formation_energy_with_fermi_level_in_mid_gap_eV": 0.13, "growth_for_these_energies": {"favours_the_defect": "most", "chemical_potentials_from_elements_at_0_K_eV": {"Al": -3.28, "Ge": -1.11}, "in_equilibrium_with": ["the phases into which the crystal would decompose, in its place", "solid GeS₂ from the Materials Project", "solid Dy₂S₃ (structure by analogy)", "solid Ag₂GeS₃ from our own calculations", "solid Dy₆S₁₁ (structure by analogy)", "solid AgAlS₂ from the Materials Project"]}}, "structure": {"cell": {"a": 9.981, "c": 5.774}, "sites": [["Ag", "2a", 0, 0, 0], ["Dy", "6c", 0.1332, 0.361, 0.3978], ["Ge", "2b", "1/3", "2/3", 0.813], ["S", "2b", "1/3", "2/3", 0.1919], ["S", "6c", 0.107, 0.275, 0.9366], ["S", "6c", 0.1016, 0.5807, 0.6514]], "relaxed_in": "r²SCAN", "starting_structure": "a guess, made by putting other elements into another crystal's structure, and relaxing or resizing it with learned potentials"}, "ground_state": {"method": "r²SCAN", "program": "our DFT code", "energy_above_hull_meV_per_atom": 10, "magnetic_order_without_4f_moments": "none"}, "notes_on_the_results": {"notes": ["The level (0/−1) is shallow: no deeper state of its hole was found by a search that began in PBEsol, and a hydrogen-like model with a calculated band mass of 0.79 free-electron masses binds it by roughly 0.042 eV. No positive state was found to be stable in the gap (though the crossing (+1/−1) lies only 0.12 eV inside the valence band).", "At a charge of −1, it has 4 S at 2.20 to 2.25 Å, where Ge had 4 S at 2.19 to 2.23 Å.", "At a charge of +1 it or the atoms near it can rearrange, but the best such structure that was found misses being stable by 0.27 eV where it comes nearest: it has 4 S at 2.20 to 2.44 Å, where Ge had 4 S at 2.19 to 2.23 Å, and one S atom has moved 0.9 Å towards the defect's site, and two S have formed a bond of 2.20 Å.", "These energies put the crystal 10 meV per atom above its competing phases of other formulas, which is within the functional's error, so it is taken as level with them, which narrows the chemical potentials' range or fixes them.", "With the Fermi level at the valence-band top, the formation energy is 2.64 eV at a charge of +3 and 2.14 eV at +2. By these runs those charges are never stable, and in a larger cell the defect may not keep them.", "With the Fermi level less than 1.33 eV below the conduction-band bottom its energy is below zero, so it would form until it had pushed the Fermi level back.", "Only the nearest neighbours are listed, so longer bonds may be left out. HSE06 often makes so wide a gap too narrow, by a few tenths of an eV or, in the widest, by over 2 eV, so levels may lie further from one edge or both than is given, and one just inside the true gap may be missed. The edges' error also passes into the formation energies of charged states, and of those with a shallow or localised carrier."]}, "run_times": {"this_property": ["Our DFT code, r²SCAN single point (24 atoms, 36 k-points): 14 s on 4 vCPUs (AMD EPYC).", "Our DFT code, HSE06 single point with band energies (24 atoms, 36 k-points, bands at 4 k-points): 11 min on 16 vCPUs (Intel Xeon).", "Our DFT code, r²SCAN single point with band energies (24 atoms, 45 k-points, bands at 4 k-points): 22 s on 4 vCPUs (AMD EPYC).", "Our DFT code, r²SCAN DFPT Γ-point phonons, permittivity and Born charges with their ground state (24 atoms, 45 k-points, 288-point k-mesh for the field's response in a reduced basis): 26 min on 16 vCPUs (Intel Xeon).", "pydefect, finite-size charge corrections, 19 runs: 2 to 3 s each on 4 vCPUs (AMD EPYC), summing to 43 s.", "Its runs, timed or not, include those on the perfect crystal, and any on an element, but not those behind its hull of competing phases."]}}